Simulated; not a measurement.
{"material": "amorphous As₁₈Ge₁₁S₄₂Se₂₉", "family": "infrared chalcogenide glasses", "design": {"base": "S", "second": "Ge", "second_percent": 11, "third": "Se", "third_percent": 29, "fourth": "As", "fourth_percent": 18}, "nominal_atomic_percent": {"As": 18.0, "Ge": 11.0, "S": 42.0, "Se": 29.0}, "method": "One cell of this glass, which learned potentials quenched from the melt and DFT then relaxed. One cell's values scatter about the glass's. The melts were cooled under a load, which was chosen to bring six trial glasses near their measured densities. So fast a quench leaves more disorder than a real glass has, and the composition may really crystallise or unmix. VASP then calculated the cells in r²SCAN+rVV10 at one k-point, without spin. A cell counts as relaxed if no force is over 0.15 eV/Å. A learned potential proposes how the ions follow a strain or a field, and directions in which it slides are pinned. That can leave one cell's modulus a fifth too high. The moduli are Voigt's averages, an upper bound. Neighbours are counted within 0.4 Å of the sum of their covalent radii but not across four-membered rings, and their means are over the atoms. The mean bond length averages each kind of bond's median. The formation energy is from the elements' crystals and molecules, whose runs had their own cutoff and k-meshes, with no correction. The electrons' responses are plain r²SCAN's. The spectrum is of independent electrons on a finer mesh, with the empty bands raised by HSE06's shift. Tauc's line is fitted where α is 100,000 to 400,000 per cm. The index is at 1550 nm, from that spectrum alone. The index leaves out the defects' absorption, below the Tauc gap or under 0.25 eV in r²SCAN. A nearly gapless cell's index can be a fifth from the others'.", "check_against_measurements": {"summary": "Against measurements on chalcogenide films and glasses, this method's mean error, and its root-mean-square error in a change, were: density 3% low and 4% (32 cases, and 1 with no value); Young's modulus 14% low and 20% (32 cases); index 7% high and 11% (18 cases); dielectric constant κ 4% high and 24% (8 cases, and 2 with no value); Tauc gap 22% low and 29% (27 cases). Over amorphous materials of all sorts, they were 1% high and 2% for 50 bond lengths, and 1% high and 13% for 53 coordination numbers. Between like materials the Tauc gap did no better than predicting no change. There were too few cases to judge dielectric constant κ. No formation energy or thermal conductivity was compared.", "properties": {"density": {"bar": "met", "least_change_taken_as_resolved": "10%"}, "Young's modulus": {"bar": "missed, with an error in a change of 20%, against a bar of 13% and 44% for predicting no change", "least_change_taken_as_resolved": "22%"}, "refractive index": {"bar": "missed, with an error in a change of 11%, against a bar of 3.5% and 22% for predicting no change", "least_change_taken_as_resolved": "13%"}, "mean bond length": {"bar": "missed, with an error in a change of 2.7% among films, against a bar of 2% and 22% for predicting no change", "least_change_taken_as_resolved": "4%"}, "mean coordination number": {"bar": "missed, with an error in a change of 13% (15% among films), against a bar of 10% and 69% for predicting no change", "least_change_taken_as_resolved": "17%"}}, "failed": {"Tauc gap, between like materials": "an error in a change of 29%, against a bar of 9% and 24% for predicting no change"}}, "atoms_in_the_cell": {"As": 18, "Ge": 11, "S": 42, "Se": 29}, "density_g_per_cm3": 3.361, "youngs_modulus_gpa": 11.822, "mean_coordination": 2.4, "mean_bond_length_angstrom": 2.292, "formation_energy_ev_per_atom": -0.097, "static_dielectric_constant": 7.095, "refractive_index": 2.33, "tauc_gap_ev": 2.128, "bulk_modulus_gpa": 10.939, "shear_modulus_gpa": 4.479, "electronic_dielectric_constant": 5.432, "hse06_gap_between_levels_at_gamma_ev": 2.42, "failures": [], "structure_from_the_learned_potential": {"cubic_cell_side_angstrom": 14.027, "positions_angstrom": {"As": [[6.222, 12.286, 9.333], [0.688, 4.069, 11.072], [8.736, 4.065, 10.67], [3.212, 3.785, 6.03], [7.021, 11.616, 3.015], [8.437, 0.394, 5.644], [7.667, 12.124, 12.419], [13.102, 7.39, 6.967], [12.413, 4.118, 1.58], [0.042, 13.033, 11.019], [1.967, 6.632, 4.673], [2.41, 6.998, 0.6], [5.659, 6.603, 5.045], [9.178, 8.901, 4.583], [0.935, 1.49, 0.76], [8.898, 5.308, 0.216], [11.028, 6.635, 9.316], [7.268, 7.777, 2.18]], "Ge": [[5.139, 1.834, 4.78], [6.831, 8.736, 8.11], [1.76, 9.327, 1.164], [6.4, 2.883, 12.849], [3.971, 11.288, 1.587], [9.613, 2.176, 8.523], [5.822, 0.553, 1.664], [5.664, 6.003, 13.886], [13.14, 7.424, 0.255], [12.966, 1.467, 8.878], [2.206, 1.296, 9.551]], "S": [[5.527, 3.612, 6.053], [12.891, 6.254, 2.141], [5.016, 10.587, 5.927], [5.518, 2.503, 2.673], [10.782, 5.251, 12.902], [12.707, 11.748, 6.385], [2.8, 4.707, 3.923], [6.895, 10.556, 6.677], [2.689, 10.867, 13.831], [2.572, 4.785, 10.009], [8.838, 4.266, 8.405], [10.328, 12.591, 0.361], [4.632, 4.098, 13.463], [7.769, 13.608, 2.182], [3.91, 11.926, 7.195], [8.372, 3.111, 13.941], [11.181, 6.216, 7.097], [3.241, 13.452, 10.204], [0.511, 1.108, 2.939], [9.299, 13.633, 13.003], [8.203, 8.755, 9.883], [6.645, 3.17, 10.667], [9.988, 2.159, 10.706], [2.997, 1.636, 5.314], [2.012, 11.476, 6.778], [1.24, 1.938, 11.456], [8.843, 10.207, 12.841], [6.059, 10.745, 1.101], [5.196, 0.076, 10.261], [0.81, 0.74, 7.91], [11.38, 10.238, 6.467], [7.542, 6.378, 12.741], [5.952, 8.54, 3.863], [13.585, 10.817, 10.839], [12.146, 13.942, 10.269], [12.992, 0.828, 13.807], [0.546, 3.702, 0.933], [13.58, 12.977, 13.267], [6.274, 5.728, 1.98], [9.043, 6.996, 3.366], [8.208, 12.687, 10.313], [0.858, 6.913, 12.981]], "Se": [[11.421, 1.694, 7.09], [12.502, 12.315, 2.996], [9.179, 10.581, 2.793], [13.444, 9.587, 1.127], [10.921, 10.926, 13.047], [8.687, 2.62, 4.702], [10.324, 8.97, 9.395], [1.557, 10.135, 10.203], [11.197, 7.425, 12.896], [11.859, 13.293, 5.001], [4.78, 8.91, 9.312], [13.129, 3.796, 9.292], [0.324, 5.521, 6.062], [1.373, 9.649, 7.928], [5.368, 10.576, 10.879], [7.765, 0.883, 7.879], [6.11, 13.816, 5.362], [10.478, 1.95, 3.313], [7.174, 6.737, 6.925], [0.737, 12.962, 3.031], [3.856, 13.481, 2.416], [11.6, 8.938, 4.614], [13.345, 7.251, 9.442], [2.764, 10.006, 3.193], [4.292, 7.843, 13.393], [5.621, 0.696, 13.328], [3.693, 3.095, 9.101], [3.7, 7.11, 6.352], [12.175, 3.483, 3.919]]}}, "structure_relaxed_by_dft": {"cubic_cell_side_angstrom": 14.191, "positions_angstrom": {"As": [[6.393, 12.5, 9.387], [1.098, 4.166, 11.312], [8.776, 4.098, 11.039], [3.381, 3.693, 5.997], [7.047, 11.652, 2.859], [8.713, 0.654, 5.79], [7.863, 12.373, 12.522], [13.355, 7.335, 6.882], [12.576, 4.179, 1.646], [0.141, 13.31, 11.118], [1.977, 6.498, 4.647], [2.176, 7.114, 0.563], [5.66, 6.704, 5.079], [9.188, 8.968, 4.522], [0.954, 1.633, 0.733], [8.771, 5.405, 0.264], [11.379, 6.699, 9.414], [7.21, 7.818, 2.211]], "Ge": [[5.339, 1.725, 4.787], [6.921, 8.735, 8.237], [1.642, 9.467, 1.174], [6.343, 2.913, 13.043], [3.987, 11.3, 1.557], [9.728, 2.424, 8.728], [5.849, 0.443, 1.611], [5.506, 6.069, 14.062], [13.063, 7.634, 0.383], [13.11, 1.763, 9.315], [2.397, 1.367, 9.724]], "S": [[5.696, 3.565, 5.987], [12.963, 6.356, 2.217], [5.228, 10.75, 6.073], [5.636, 2.388, 2.662], [10.695, 5.476, 13.189], [12.918, 11.555, 6.33], [2.919, 4.602, 3.916], [7.089, 10.585, 6.863], [2.607, 10.997, 14.011], [2.123, 4.508, 9.264], [9.019, 4.554, 8.809], [10.657, 12.551, 0.202], [4.55, 4.1, 13.668], [7.815, 13.586, 1.936], [4.093, 12.138, 7.262], [8.314, 3.166, 14.117], [11.438, 6.174, 7.205], [3.363, 13.608, 10.246], [0.653, 1.169, 2.93], [9.657, 13.741, 13.127], [8.343, 8.544, 9.975], [6.673, 3.223, 10.865], [10.014, 2.176, 10.919], [3.208, 1.498, 5.39], [2.195, 11.682, 6.855], [1.679, 2.037, 11.735], [8.869, 10.381, 12.907], [6.043, 10.723, 0.98], [5.316, 0.121, 10.301], [0.782, 1.233, 8.189], [11.55, 10.078, 6.47], [7.404, 6.433, 12.926], [6.029, 8.671, 3.955], [13.89, 11.081, 10.983], [12.36, 14.178, 10.477], [13.204, 0.849, 13.98], [0.557, 3.842, 1.004], [13.956, 13.243, 13.404], [6.071, 5.84, 2.021], [9.0, 7.011, 3.378], [8.375, 12.899, 10.385], [0.528, 7.096, 13.168]], "Se": [[11.654, 2.03, 7.436], [12.453, 12.771, 3.039], [9.206, 10.589, 2.665], [13.497, 9.759, 1.35], [11.021, 10.881, 12.972], [8.856, 2.775, 4.637], [10.434, 8.977, 9.446], [1.667, 10.38, 10.292], [11.032, 7.677, 13.316], [12.009, 13.282, 5.277], [4.877, 9.046, 9.415], [13.034, 3.805, 10.528], [0.403, 5.396, 6.115], [1.46, 9.898, 8.017], [5.546, 10.759, 10.91], [7.858, 1.219, 7.945], [6.496, 13.95, 5.341], [10.699, 1.965, 3.387], [7.117, 6.736, 7.004], [0.575, 13.177, 2.909], [3.972, 13.468, 2.499], [11.597, 8.863, 4.563], [13.658, 7.504, 9.315], [2.798, 10.008, 3.171], [4.075, 7.863, 13.476], [5.63, 0.685, 13.441], [3.86, 3.159, 9.23], [3.66, 7.135, 6.336], [12.4, 3.485, 3.969]]}}, "run_times": ["melt and quench on a learned NEP in LAMMPS, and an anneal on PET-MAD-S 1.6, 6 runs (100 atoms): 1,152 to 1,545 s each on 4 vCPUs (AMD EPYC).", "r²SCAN+rVV10 relaxation in VASP, 6 runs (100 atoms): 419 to 4,824 s each on 16 vCPUs (AMD EPYC, Intel Xeon).", "r²SCAN response to a field in VASP, 4 runs (100 atoms): 1,569 to 3,846 s each on 16 vCPUs (AMD EPYC, Intel Xeon).", "r²SCAN+rVV10 force constants in VASP, 4 runs (100 atoms): 547 to 569 s each on 16 vCPUs (AMD EPYC, Intel Xeon).", "r²SCAN+rVV10 elastic constants in VASP, 6 runs (100 atoms): 785 to 1,453 s each on 16 vCPUs (AMD EPYC, Intel Xeon).", "HSE06 levels in VASP, 4 runs (100 atoms): 153 to 309 s each on 16 vCPUs (AMD EPYC).", "r²SCAN optical spectrum in VASP, 4 runs (100 atoms): 480 to 567 s each on 16 vCPUs (AMD EPYC)."]}